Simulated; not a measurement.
{"formula": "Mn4SiO4(TeO3)Cl2", "space_group": "P2_1/m", "property": "band gap and magnetic moments under pressure", "method": {"name": "r²SCAN+U+rVV10 (U = 1.7 eV on Mn), from cells of slightly less and more volume with the shape and atoms relaxed, at 0 K", "program": "dft", "known_error": "In our tests of r²SCAN on nine mostly stiff crystals without moments, the gap's dE/d ln V was on average 1.0 eV from the measured one and its dE/dP 7 meV per GPa, though a soft crystal's error per GPa can be many times that, and those tests say nothing of a magnet's slopes."}, "notes": ["Its molecules, chains or layers are only weakly bound to one another, so the modulus, and any slope per GPa, is rough.", "The slopes leave out spin–orbit coupling, which can change them.", "The remaining notes are on the crystal's structure and ground state.", "In our tests on oxides of divalent Mn or Ni, the gap in r²SCAN with a U was mostly too narrow, by up to 1.8 eV.", "r²SCAN+U+rVV10 can choose the wrong magnetic order, or give one to a crystal that really has none."], "caution": "The crystal's structure or ground state is in some doubt; see the notes after the results.", "structure": {"cell": {"a": 5.489, "b": 6.384, "c": 12.568, "beta": 94.25}, "sites": [["Mn", "2e", 0.0122, 0.25, 0.3313], ["Mn", "2e", 0.1446, 0.25, 0.8321], ["Mn", "4f", 0.3627, 0.0066, 0.1426], ["Si", "2e", 0.8456, 0.25, 0.0614], ["O", "2e", 0.1277, 0.25, 0.1121], ["O", "2e", 0.4844, 0.25, 0.7526], ["O", "2e", 0.8364, 0.25, 0.9302], ["O", "4f", 0.1065, 0.5446, 0.2807], ["O", "4f", 0.2895, 0.5357, 0.9036], ["Te", "2e", 0.7036, 0.25, 0.6414], ["Cl", "2e", 0.1478, 0.25, 0.5175], ["Cl", "2e", 0.5711, 0.25, 0.3254]], "relaxed_in": "r²SCAN+U+rVV10 (U = 1.7 eV on Mn)", "starting_structure": "a measured one from the Crystallography Open Database"}, "values": {"gap_slope_with_pressure_meV_per_GPa": -70.8, "gap_slope_with_log_volume_eV": 4.35, "least_direct_gap_slope_with_log_volume_eV": 4.66, "log_moment_slope_with_log_volume": 0.05, "hydrostatic_bulk_modulus_GPa": 61.4}, "ground_state": {"method": "r²SCAN+U+rVV10", "program": "dft", "energy_above_hull_meV_per_atom": 0, "band_gap_eV": 2.8, "band_gap_with_spin_orbit_eV": 2.76, "magnetic_order": "antiferromagnetic"}, "notes_on_the_results": {"notes": ["With 2% less and more volume (steps of 0.02 in ln V), and the shape and atoms relaxed, in the same magnetic order, the pressure changes by +1.32 and −1.14 GPa, which is a bulk modulus of 61.4 GPa. Each 1% of volume changes a by 0.10%, b by 0.16% and c by 0.72%, and the angles too.", "The r²SCAN+U+rVV10 gap changes by −88 meV when squeezed and by +86 meV when stretched, so dE/d ln V is 4.35 eV and dE/dP is −70.8 meV per GPa.", "The least direct gap changes by −93 meV when squeezed and by +93 meV when stretched, so its dE/d ln V is 4.66 eV and its dE/dP is −75.9 meV per GPa.", "The integral of the spin density's size, which is 1.30 μB per atom, changes by −0.10% when squeezed and by +0.10% when stretched, so d ln m/d ln V is 0.05.", "The remaining notes are on the crystal's structure and ground state.", "In its magnetic order, a distortion shifts atoms by up to 0.01 Å, which is averaged out in the structure that is given."]}, "run_times": {"this_property": ["r²SCAN+U+rVV10 relaxation in a fixed cell, 9 runs (60 atoms, 60 k-points, spin-polarised): from 1.8 min (1 step) to 4.9 min (6 steps) on 16 vCPUs (AMD EPYC), summing to 33 min.", "r²SCAN+U+rVV10 single point with band energies, 3 runs (60 atoms, 60 k-points, spin-polarised): from 99 s to 2.2 min (both of those: bands at 23 k-points) on 16 vCPUs (AMD EPYC), summing to 5.8 min.", "Together these used 10 vCPU-hours."]}}